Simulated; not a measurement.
{"film": "amorphous In–Si oxide (In:Si = 14:1)", "defect": "one added H", "series": "Added H atoms in amorphous In–Si oxide (In:Si = 14:1), from site to site", "method": "Plane-wave PAW DFT in our DFT code, at the one k-point (¼, ¼, ¼) and at the film's own fixed lattice. r²SCAN found the structures, with the middle of a smooth cutoff at 330 eV in the searches and then at 540 eV. HSE06, DD-PBE0 and HISS are single points at those structures, at 510 eV. DD-PBE0 has 1/ε∞ = 0.252 of exact exchange, by the film's calculated ε∞, and HISS is a double range-separated hybrid. An even number of electrons was relaxed without spin, and then tested for a lower magnetic state in r²SCAN, but in the hybrids only at saddles with a narrow gap. \"HSE06, relaxed\" is no single point, but has each structure converged again in HSE06. At each charge DFT relaxed starting structures about the site, and for a full shell that stayed there a learned potential proposed more. The lowest form at the site was taken, which needn't be the lowest in the cell. Where hops were searched, it then settled, step by step, into any lower minimum that it reaches with its electrons kept, either over less than 0.2 eV or, if that minimum is no hop away, by a way no higher than its lowest hop. Values are for the settled form unless they say otherwise. H was searched throughout one sphere, of radius 3.5 Å about an O, so its forms lie at different places. At +1 it's a hydroxyl. At −1 it was searched as H⁻ on metal, and separately as a hydroxyl beside two electrons that metals trap within 4.2 Å of the H, and a level takes the lower of those in each method unless it says otherwise. That second search mostly began by drawing two metals together as the O between them made way, or by making room for a lone pair on any Sn, Sb or Ge. It had no learned potential, hops or settling, so how fast its form arises is unknown, and charge 0 wasn't started from it. A hop moves an O or H by over 1.5 Å to another site, or changes what an H is bonded to. It keeps any trapped electrons at every minimum and saddle on its way, and in r²SCAN has a barrier back of at least 0.15 eV. Its barrier is r²SCAN's highest saddle over the start, with no zero-point energy or correction for images. Where it has several, those within 0.1 eV of that one were tested too, and some lower ones, as where its prefactor is large. Its rate adds the waiting time over any of them that lengthens the wait by a quarter or more in some method. An untested one may still be the slowest. A rate is along that one way, and counts no time in any minimum but the start. A hop's end may fall further. A single hop may be undone, so these aren't the activation energies of diffusion. Climbing-image nudged elastic bands (NEBs) ran towards the likeliest neighbouring minima. A saddle was sought at each hump, and any that converged was relaxed down both sides, until saddles, or NEBs with no hump, joined the two ends, or a few rounds had run. The lowest hops found are given, with each sort of end in turn. Rates are from harmonic transition-state theory with quantum modes and no thermal expansion, times Skodje and Truhlar's tunnelling factor for a parabolic barrier. A prefactor is one saddle's rate divided by exp(−barrier/kT), so it includes the zero-point energy, which the barrier leaves out. Every method's rate has r²SCAN's prefactor, in which any other mode within 15 cm⁻¹ of zero counts as 15. The modes are the whole cell's, at the lower cutoff. Structures and charges are r²SCAN's. A metal counts as bonded to O and to H within 2.65 and 2.45 Å for In and 2.15 and 1.95 Å for Si. A bond to O is broken or made if it passes that by 0.15 Å on both sides. Coordinates are in Å from the O, the vacant site, the H or the middle of two H.", "film's_making": "The film is modelled by 6 cubic and periodic cells of 152 atoms, with no surface and no hydrogen of their own. They're fully oxidised (In at +3, Si at +4), so no cation dopes them, and they have no carriers. A learned potential cooled each from a melt, at 30 K/ps from 1,900 to 700 K, at no pressure. Its cations began mixed at random, and cells so small can't show whether they would separate. 1 more of this film's cells was dropped for beginning to crystallise. r²SCAN relaxed the cells to zero pressure, though a cube keeps a shear stress, mostly of 1 to 2 GPa, and aged them: it put a vacancy (neutral, and +2) or a proton at each O, or a hydride beside each metal atom, relaxed, undid that and relaxed again, and kept forms that were over 0.04 eV lower with no O–O or metal–metal bond. A wider search can still find lower ones. A sputtered or ALD film isn't made so, and its structure may differ.", "known_errors": "A random sample of defects was repeated, across some tens of amorphous oxides of In or Sn with various other cations. At the same structures, 55 r²SCAN barriers differed in VASP by 0.04 eV (root mean square; 5% of their mean). Against the RPA at the same structures, 227 barriers differed by 14% of their mean in r²SCAN, 8% in HSE06, 7% in DD-PBE0 and 18% in HISS (root mean squares). On average r²SCAN's were 7% lower, and HISS's 7% higher. The following tests are of the same methods in amorphous In–Ga–Zn oxides, and not in this film. At 34 sites r²SCAN's search was repeated with twice the effort and another seed. Of their 50 lowest barriers, 37 stayed within 0.05 eV. The rest moved by a median of 24%, and three several-fold, mostly as the defect began in another form. At the full cutoff and with opposite finite differences, 12 hops' r²SCAN prefactors moved by 0.08 of a decade (root mean square; 20%), but the harmonic approximation itself wasn't tested. Converged again in cells eight times as large, in r²SCAN at the lower cutoff, 61 barriers moved by 0.10 eV (root mean square; 12% of their mean), and most where the defect rearranges the film widely. Nine more had saddles whose filled level lay over r²SCAN's conduction edge or within 0.3 eV of it, and at least four of those ionised. Even with their electrons kept at the defect, the nine fell by 25% on average (17% in HSE06 at those structures), and two by over 75%. ", "lab_check": "Nothing that this method gives for defects in this film has been checked against measurements. Against six measured amorphous oxides with Sn or Mg, HSE06's gaps were on average 31% too narrow, and HISS's and DD-PBE0's 12 and 15% off (root mean squares). What follows is of the same method in oxides of In, Ga and Zn alone. We found no measurement of single hops in a film, or of H⁻'s, so only H⁺'s long-range diffusion was tested. For H⁺ in crystalline In₂O₃, HSE06's diffusivity at 450 °C was 6 times the measured one, within our bar of 30 times, but its activation energy was 44% (0.21 eV) too high, which misses our bar of 25%. In amorphous InGaZnO₄, HSE06's diffusivity (a geometric mean of eight cells) was off from four measured ones by a factor of 12 (from the logarithms' root mean square), within the bar of 30, being about 12 times too low at 100 °C and 19 times too high at 400. Its activation energy was 54% (0.44 eV) over the slope through those four, which misses the bar of 25%, and the other methods' were 46 to 68% over. The search was widened after the first comparison, in which HSE06 had a factor of 14 and 61%. The four are from one study, by way of a later paper's figure, of films rich in H whose ratio we took to be 1:1:1, and don't lie on one line: deuterium's slope up to 200 °C is 0.89 eV, and H's from 300 °C is 1.29. In crystalline ZnO, where we set no bar as measured slopes disagree, HSE06's diffusivity at 300 °C was about 85 times two measured ones, which traps may lower. Models of films' anneals and transistors' drift that were built on like calculations have missed their tests against measurements.", "cell": {"atoms": "In56 Si4 O92", "side_Å": 12.58, "film's_density_g/cm³": 6.66}, "site": "cell 4, site 119, an O that was chosen at random, apart from its cell's others", "charges": [{"charge": "+1", "start": {"hydrogen_is": "a hydroxyl", "hydrogen": [{"nearest_O_Å": 1.016, "next_O_Å": 1.54, "between_those_O_Å": 2.5, "nearest_O's_metals": "In at 2.14 Å (6 O), In at 2.15 Å (6 O), In at 2.21 Å (6 O)", "Bader_charge_e": 0.63}]}, "search": "31 relaxations at neighbouring places, 65 NEBs and 79 saddles", "hops": [{"hop": "the proton moves to another O", "saddles_on_the_way": 2, "at_the_highest": "a rearrangement on the way", "H_moves_Å": [0.52], "film's_change": {"furthest_move": "In by 1.29 Å", "move_over_0.5_Å": "1 In and 1 O", "bonds_broken": "4 In–O", "bonds_made": "3 In–O"}, "saddle": {"its_unstable_mode_moves_most": "In", "hydrogen": [{"nearest_O_Å": 1.04, "next_O_Å": 1.46, "between_those_O_Å": 2.46, "nearest_O's_metals": "In at 2.12 Å (6 O), In at 2.15 Å (6 O), In at 2.23 Å (6 O)", "Bader_charge_e": 0.63}], "moving_O's_metals": "In at 2.20 Å (5 O), In at 2.24 Å (6 O), In at 2.29 Å (6 O), In at 2.64 Å (5 O)", "atoms_within_3.5_Å_of_the_moving_O_xyz": "O 0.00 0.00 0.00; In -1.82 0.72 1.00; In -0.53 -0.38 -2.14; In -0.42 -2.17 0.63; In 1.83 1.67 0.91; O -1.34 -2.11 -1.34; O -2.45 -1.30 0.93; O 1.63 -0.37 -2.48; O -0.70 1.00 2.75; O -1.75 2.49 -0.16; O 2.45 0.01 1.95; In 2.62 -1.46 -1.01; O -0.48 1.67 -2.70; O 1.61 -2.80 0.23; O 0.14 -1.86 2.72; O 2.84 1.61 -0.84; O 0.62 3.29 1.03", "imaginary_wavenumber_cm⁻¹": 89}, "end": {"hydrogen_is": "a hydroxyl", "hydrogen": [{"nearest_O_Å": 1.031, "next_O_Å": 1.5, "between_those_O_Å": 2.49, "nearest_O's_metals": "In at 2.13 Å (5 O), In at 2.22 Å (6 O), In at 2.22 Å (6 O)", "Bader_charge_e": 0.63}]}, "end_over_the_start_eV": {"r²SCAN": 0.06, "HSE06": 0.04, "DD-PBE0": 0.04, "HISS": -0.03, "HSE06, relaxed": 0.05}, "barrier_eV": {"r²SCAN": 0.34, "HSE06": 0.39, "DD-PBE0": 0.39, "HISS": 0.42, "HSE06, relaxed": 0.39}, "barrier's_range_across_methods": {"eV": 0.08, "percent_of_their_mean": 20}, "zero-point_change_eV": -0.05, "rates": {"100 °C": {"prefactor_THz": 31.0, "log10_of_the_rate_per_second": {"r²SCAN": 8.9, "HSE06": 8.2, "DD-PBE0": 8.2, "HISS": 7.9, "HSE06, relaxed": 8.2}, "range_in_decades": 1.0, "H's_rate_over_D's": 1.2}, "250 °C": {"prefactor_THz": 25.0, "log10_of_the_rate_per_second": {"r²SCAN": 10.1, "HSE06": 9.6, "DD-PBE0": 9.6, "HISS": 9.4, "HSE06, relaxed": 9.6}, "range_in_decades": 0.7, "H's_rate_over_D's": 1.1}, "400 °C": {"prefactor_THz": 22.0, "log10_of_the_rate_per_second": {"r²SCAN": 10.8, "HSE06": 10.4, "DD-PBE0": 10.4, "HISS": 10.2, "HSE06, relaxed": 10.4}, "range_in_decades": 0.6, "H's_rate_over_D's": 1.1}}}, {"hop": "the proton moves to another O", "saddles_on_the_way": 1, "H_moves_Å": [1.63], "film's_change": {"furthest_move": "O by 0.35 Å"}, "saddle": {"its_unstable_mode_moves_most": "H", "hydrogen": [{"nearest_O_Å": 1.201, "next_O_Å": 1.28, "between_those_O_Å": 2.39, "nearest_O's_metals": "In at 2.16 Å (6 O), In at 2.18 Å (6 O), In at 2.27 Å (6 O)", "Bader_charge_e": 0.61}], "atoms_within_3.5_Å_of_the_moving_H_xyz": "H 0.00 0.00 0.00; O -0.33 -1.06 -0.46; O 0.14 0.74 1.04; In 0.04 -1.23 1.77; O -0.14 2.18 -1.16; In -2.46 -0.62 -0.68; O 2.38 0.63 -0.93; O -2.23 -0.59 1.58; In 2.19 1.12 1.36; O 2.20 -1.12 1.39; In -1.80 1.53 1.58; In 1.18 1.31 -2.53; In 0.06 -2.45 -2.07; O -2.87 1.54 -0.24; In 3.17 -1.27 -0.58; O 0.44 -0.69 -3.38", "imaginary_wavenumber_cm⁻¹": 1162}, "end": {"hydrogen_is": "a hydroxyl", "hydrogen": [{"nearest_O_Å": 0.978, "next_O_Å": 2.29, "between_those_O_Å": 2.77, "nearest_O's_metals": "In at 2.17 Å (6 O), In at 2.27 Å (6 O), In at 2.28 Å (6 O)", "Bader_charge_e": 0.6}]}, "end_over_the_start_eV": {"r²SCAN": 0.45, "HSE06": 0.44, "DD-PBE0": 0.44, "HISS": 0.43, "HSE06, relaxed": 0.43}, "barrier_eV": {"r²SCAN": 0.79, "HSE06": 0.82, "DD-PBE0": 0.82, "HISS": 0.9, "HSE06, relaxed": 0.81}, "barrier's_range_across_methods": {"eV": 0.11, "percent_of_their_mean": 14}, "zero-point_change_eV": -0.1, "rates": {"100 °C": {"prefactor_THz": 200.0, "log10_of_the_rate_per_second": {"r²SCAN": 3.7, "HSE06": 3.3, "DD-PBE0": 3.2, "HISS": 2.1, "HSE06, relaxed": 3.3}, "range_in_decades": 1.5, "H's_rate_over_D's": 4.7}, "250 °C": {"prefactor_THz": 57.0, "log10_of_the_rate_per_second": {"r²SCAN": 6.2, "HSE06": 5.9, "DD-PBE0": 5.8, "HISS": 5.1, "HSE06, relaxed": 5.9}, "range_in_decades": 1.1, "H's_rate_over_D's": 2.8}, "400 °C": {"prefactor_THz": 32.0, "log10_of_the_rate_per_second": {"r²SCAN": 7.6, "HSE06": 7.4, "DD-PBE0": 7.3, "HISS": 6.8, "HSE06, relaxed": 7.4}, "range_in_decades": 0.8, "H's_rate_over_D's": 2.2}}}, {"hop": "the proton moves to another O", "saddles_on_the_way": 2, "H_moves_Å": [1.82], "film's_change": {"furthest_move": "In by 1.35 Å", "move_over_0.5_Å": "1 In and 4 O", "bonds_broken": "5 In–O", "bonds_made": "3 In–O"}, "saddle": {"its_unstable_mode_moves_most": "H", "hydrogen": [{"nearest_O_Å": 1.222, "next_O_Å": 1.28, "between_those_O_Å": 2.42, "nearest_O's_metals": "In at 2.09 Å (6 O), In at 2.11 Å (6 O), In at 2.20 Å (6 O)", "Bader_charge_e": 0.61}], "atoms_within_3.5_Å_of_the_moving_H_xyz": "H 0.00 0.00 0.00; O -0.54 0.22 1.07; O 1.05 -0.13 -0.71; In 1.51 0.59 1.45; O -0.84 1.72 -1.12; In -0.65 -1.75 1.78; O -1.26 -2.26 -0.15; In 0.46 0.86 -2.53; O 1.53 -1.72 1.53; In 2.37 -1.78 -0.51; In -2.50 1.02 1.69; O 0.73 2.59 1.75; In -0.53 3.31 0.08; In -3.12 -1.26 -0.51; O -0.35 -1.29 -3.23", "imaginary_wavenumber_cm⁻¹": 1244}, "end": {"hydrogen_is": "a hydroxyl", "hydrogen": [{"nearest_O_Å": 1.007, "next_O_Å": 1.69, "between_those_O_Å": 2.68, "nearest_O's_metals": "In at 2.14 Å (5 O), In at 2.21 Å (6 O), In at 2.34 Å (6 O)", "Bader_charge_e": 0.62}]}, "end_over_the_start_eV": {"r²SCAN": 0.29, "HSE06": 0.26, "DD-PBE0": 0.25, "HISS": 0.16}, "barrier_eV": {"r²SCAN": 0.99, "HSE06": 0.99, "DD-PBE0": 0.99, "HISS": 0.97, "HSE06, relaxed": 0.99}, "barrier's_range_across_methods": {"eV": 0.03, "percent_of_their_mean": 3}, "zero-point_change_eV": -0.12, "rates": {"100 °C": {"prefactor_THz": 3700.0, "log10_of_the_rate_per_second": {"r²SCAN": 2.3, "HSE06": 2.2, "DD-PBE0": 2.2, "HISS": 2.5, "HSE06, relaxed": 2.1}, "range_in_decades": 0.4, "H's_rate_over_D's": 5.9}, "250 °C": {"prefactor_THz": 870.0, "log10_of_the_rate_per_second": {"r²SCAN": 5.4, "HSE06": 5.4, "DD-PBE0": 5.4, "HISS": 5.6, "HSE06, relaxed": 5.4}, "range_in_decades": 0.3, "H's_rate_over_D's": 3.0}, "400 °C": {"prefactor_THz": 470.0, "log10_of_the_rate_per_second": {"r²SCAN": 7.3, "HSE06": 7.3, "DD-PBE0": 7.3, "HISS": 7.4, "HSE06, relaxed": 7.2}, "range_in_decades": 0.2, "H's_rate_over_D's": 2.3}}, "notes": ["At the end, relaxing in HSE06 led to another structure, with a move of 0.6 Å, so that has no value."]}]}, {"charge": "−1", "start": {"hydrogen_is": "H on metal", "hydrogen": [{"nearest_O_Å": 2.292, "its_metals": "In at 1.90 Å (5 O), In at 2.03 Å (6 O), In at 2.20 Å (5 O)", "Bader_charge_e": -0.48}]}, "search": "22 relaxations at neighbouring places, 11 NEBs and 17 saddles", "ionising": "It can give electrons to the conduction band, as it becomes a hydroxyl. In r²SCAN the lowest such way found has its top 0.58 eV over the start. That is only an upper bound, and has no rate, since the band lies well over its true edge at this k-point.", "hops": [{"hop": "H moves among the metals", "saddles_on_the_way": 1, "H_moves_Å": [4.26], "film's_change": {"furthest_move": "O by 0.94 Å", "move_over_0.5_Å": "4 O and 1 In", "bonds_broken": "6 In–O", "bonds_made": "4 In–O"}, "saddle": {"its_unstable_mode_moves_most": "H", "hydrogen": [{"nearest_O_Å": 2.38, "its_metals": "In at 1.88 Å (4 O), In at 2.37 Å (5 O)", "Bader_charge_e": -0.43}], "atoms_within_3.5_Å_of_the_moving_H_xyz": "H 0.00 0.00 0.00; In -0.59 1.77 0.19; In 0.07 -0.42 2.33; O -1.81 0.42 1.49; O 1.28 2.00 -0.61; O -0.22 -2.25 1.43; O -0.66 -2.30 -1.29; O 1.54 1.06 2.18; In -2.04 -2.03 0.44; In 2.80 0.92 0.43; O 2.68 -1.30 -0.02; In 1.09 -2.88 -0.14; O -1.66 1.12 -2.77", "imaginary_wavenumber_cm⁻¹": 135}, "end": {"hydrogen_is": "H on metal", "hydrogen": [{"nearest_O_Å": 2.335, "its_metals": "In at 1.84 Å (4 O), In at 2.17 Å (4 O), In at 2.34 Å (5 O)", "Bader_charge_e": -0.45}]}, "end_over_the_start_eV": {"r²SCAN": -0.07, "HSE06": -0.37, "DD-PBE0": -0.38, "HISS": -0.75, "HSE06, relaxed": -0.37}, "barrier_eV": {"r²SCAN": 0.57, "HSE06": 0.56, "DD-PBE0": 0.56, "HISS": 0.52, "HSE06, relaxed": 0.56}, "barrier's_range_across_methods": {"eV": 0.05, "percent_of_their_mean": 10}, "zero-point_change_eV": -0.03, "rates": {"100 °C": {"prefactor_THz": 16.0, "log10_of_the_rate_per_second": {"HSE06": 5.7, "DD-PBE0": 5.7, "HISS": 6.2, "HSE06, relaxed": 5.7}, "range_in_decades": 0.6, "H's_rate_over_D's": 1.4}, "250 °C": {"prefactor_THz": 14.0, "log10_of_the_rate_per_second": {"HSE06": 7.8, "DD-PBE0": 7.8, "HISS": 8.1, "HSE06, relaxed": 7.8}, "range_in_decades": 0.4, "H's_rate_over_D's": 1.3}, "400 °C": {"prefactor_THz": 13.0, "log10_of_the_rate_per_second": {"HSE06": 8.9, "DD-PBE0": 8.9, "HISS": 9.2, "HSE06, relaxed": 9.0}, "range_in_decades": 0.3, "H's_rate_over_D's": 1.2}}, "notes": ["At the saddle, in r²SCAN, the highest filled level lies over the conduction edge or within 0.3 eV of it, so in a larger cell the band may take its electrons."]}, {"hop": "H moves among the metals", "saddles_on_the_way": 1, "H_moves_Å": [3.29], "film's_change": {"furthest_move": "O by 1.18 Å", "move_over_0.5_Å": "2 O", "bonds_broken": "1 In–O", "bonds_made": "2 In–O"}, "saddle": {"its_unstable_mode_moves_most": "H", "hydrogen": [{"nearest_O_Å": 2.188, "its_metals": "In at 1.73 Å (4 O), In at 1.80 Å (4 O)", "Bader_charge_e": -0.37}], "atoms_within_3.5_Å_of_the_moving_H_xyz": "H 0.00 0.00 0.00; In 0.13 -1.08 1.35; In -0.90 1.24 -0.95; O 1.75 0.40 1.24; O 0.89 0.85 -1.82; O -2.22 -0.35 -0.03; In 2.63 0.23 -0.69; O -0.34 -2.79 0.27; O -0.94 3.10 0.14; O 2.48 -1.93 -1.18; O -1.44 -1.25 2.76; In -2.21 -2.51 -0.69", "imaginary_wavenumber_cm⁻¹": 407}, "end": {"hydrogen_is": "H on metal", "hydrogen": [{"nearest_O_Å": 2.361, "its_metals": "In at 1.92 Å (4 O), In at 1.96 Å (5 O)", "Bader_charge_e": -0.45}]}, "end_over_the_start_eV": {"r²SCAN": -0.07, "HSE06": -0.23, "DD-PBE0": -0.23, "HISS": -0.42, "HSE06, relaxed": -0.23}, "barrier_eV": {"r²SCAN": 0.83, "HSE06": 0.71, "DD-PBE0": 0.72, "HISS": 0.59, "HSE06, relaxed": 0.72}, "barrier's_range_across_methods": {"eV": 0.24, "percent_of_their_mean": 34}, "zero-point_change_eV": 0.04, "rates": {"100 °C": {"prefactor_THz": 0.8, "log10_of_the_rate_per_second": {"r²SCAN": 0.7, "HSE06": 2.3, "DD-PBE0": 2.2, "HISS": 4.0, "HSE06, relaxed": 2.2}, "range_in_decades": 3.3, "H's_rate_over_D's": 1.2}, "250 °C": {"prefactor_THz": 1.1, "log10_of_the_rate_per_second": {"r²SCAN": 4.1, "HSE06": 5.2, "DD-PBE0": 5.1, "HISS": 6.4, "HSE06, relaxed": 5.1}, "range_in_decades": 2.3, "H's_rate_over_D's": 1.2}, "400 °C": {"prefactor_THz": 1.3, "log10_of_the_rate_per_second": {"r²SCAN": 5.9, "HSE06": 6.8, "DD-PBE0": 6.7, "HISS": 7.7, "HSE06, relaxed": 6.7}, "range_in_decades": 1.8, "H's_rate_over_D's": 1.2}}}]}], "note_on_the_runs": "A run of rough relaxations has up to four, with the time of all and the steps of the longest.", "run_times": ["rough r²SCAN relaxations of a search, in our DFT code, 15 runs (153 atoms): 60 to 1,547 s each on 4 vCPUs (AMD EPYC, Intel Xeon).", "rough r²SCAN bands, with their saddles and descents, in our DFT code, 76 runs (153 atoms): 366 to 11,333 s each on 4 vCPUs (AMD EPYC, Intel Xeon).", "r²SCAN saddle search and single point, in our DFT code, 6 runs (153 atoms): 157 to 1,445 s each on 8 vCPUs (AMD EPYC, Intel Xeon).", "single points in HSE06, DD-PBE0, HISS, with the search for lower states, in our DFT code, 10 runs (153 atoms): 35 to 113 s each on one H100.", "HSE06 saddle search and single point, in our DFT code, 5 runs (153 atoms): 26 to 32 s each on one H100.", "r²SCAN relaxation and single point, in our DFT code, 5 runs (153 atoms): 158 to 650 s each on 8 vCPUs (AMD EPYC, Intel Xeon).", "HSE06 relaxation and single point, in our DFT code, 5 runs (153 atoms): 19 to 33 s each on one H100.", "the whole cell's rough r²SCAN force constants, by finite differences, in our DFT code, 7 runs (153 atoms): 136 to 165 s each on one H100."]}